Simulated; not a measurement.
{"formula": "SrIn", "space_group": "Fdd2", "property": "Seebeck coefficient against doping and temperature", "of": {"carriers": "electrons"}, "method": {"name": "Boltzmann equation at a constant relaxation time, on r²SCAN's bands with spin–orbit coupling", "program": "The DFT code and BoltzTraP2 26.3.1", "known_error": "In our tests on six undoped semimetals at 300 K, it had the wrong sign in four, and missed the measured coefficients by 9 to 177 μV/K. Our only test on a doped crystal whose bands overlap by over 0.1 eV in r²SCAN was Cu₃SbSe₄, which is really a semiconductor, and there it missed measured coefficients by up to 340 μV/K."}, "notes": ["BoltzTraP2 interpolated the bands from 619 k-points that symmetry leaves distinct, and misses further points near the edges by about 3 meV.", "Each mass is that of one parabolic band with as many electrons and the same conductivity or Seebeck coefficient. Those are of the electrons alone, and count the undoped crystal's own among them.", "The values without an axis are for grains of all orientations side by side.", "While one sign of carrier conducts, the coefficient depends on how the relaxation time changes with energy, and not on its length. The second set of values has scattering in proportion to the density of states, which in doped crystals missed measurements by more, nearly always falling short, and sometimes had the wrong sign. Among undoped semimetals it had the measured sign in CoSi, NbP, NbAs and TaAs, but on r²SCAN's bands not in Fe₂VAl.", "Doping only moves the Fermi level in the static crystal's bands, which is crude at 10²¹ per cm³. Phonon drag and polarons are left out, and whether the crystal can be so doped or so heated isn't calculated."], "caution": "Some of these results are doubtful; see the notes after them.", "structure": {"cell": {"a": 10.094, "b": 25.946, "c": 8.406}, "sites": [["Sr", "16b", 0.1016, 0.07, 0], ["Sr", "16b", 0.1043, 0.3267, 0.7646], ["In", "16b", 0.1196, 0.2129, 0.962], ["In", "16b", 0.1245, 0.4647, 0.8012]], "relaxed_in": "r²SCAN", "starting_structure": "a calculated one from the Materials Project"}, "values": {"net_doping_per_cm3": [1e+18, 1e+19, 1e+20, 1e+21], "seebeck_coefficient_microvolt_per_K": {"300 K": [-39, -40, -47, -48], "600 K": [-65, -66, -76, -76], "900 K": [-70, -71, -78, -86]}, "seebeck_coefficient_with_scattering_by_density_of_states_microvolt_per_K": {"300 K": [-30, -31, -35, -21], "600 K": [-52, -52, -55, -39], "900 K": [-59, -59, -60, -47]}, "seebeck_coefficient_by_axis_microvolt_per_K": {"a": {"300 K": [-35, -35, -40, -36], "600 K": [-52, -53, -60, -61], "900 K": [-57, -57, -63, -71]}, "b": {"300 K": [-76, -76, -79, -44], "600 K": [-120, -120, -120, -71], "900 K": [-129, -128, -127, -86]}, "c": {"300 K": [14, 13, -1, -84], "600 K": [-8, -10, -37, -116], "900 K": [-19, -21, -39, -114]}}, "conductivity_over_relaxation_time_1e18_per_ohm_m_s": {"300 K": [18, 18, 19, 61], "600 K": [23, 23, 25, 59], "900 K": [31, 31, 32, 57]}, "conductivity_over_relaxation_time_by_axis_1e18_per_ohm_m_s": {"a": {"300 K": [27, 28, 30, 75], "600 K": [33, 34, 36, 71], "900 K": [41, 41, 43, 69]}, "b": {"300 K": [16, 16, 19, 75], "600 K": [22, 22, 26, 69], "900 K": [29, 29, 32, 64]}, "c": {"300 K": [9.2, 9.1, 8.8, 34], "600 K": [14, 14, 14, 36], "900 K": [22, 22, 22, 40]}}, "undoped_seebeck_coefficient_microvolt_per_K": {"300 K": -39, "600 K": -65, "900 K": -70}, "undoped_seebeck_coefficient_with_scattering_by_density_of_states_microvolt_per_K": {"300 K": -30, "600 K": -52, "900 K": -59}, "undoped_seebeck_coefficient_by_axis_microvolt_per_K": {"a": {"300 K": -35, "600 K": -52, "900 K": -56}, "b": {"300 K": -76, "600 K": -120, "900 K": -129}, "c": {"300 K": 14, "600 K": -7, "900 K": -19}}, "undoped_conductivity_over_relaxation_time_1e18_per_ohm_m_s": {"300 K": 18, "600 K": 23, "900 K": 31}, "undoped_conductivity_over_relaxation_time_by_axis_1e18_per_ohm_m_s": {"a": {"300 K": 27, "600 K": 33, "900 K": 41}, "b": {"300 K": 16, "600 K": 22, "900 K": 29}, "c": {"300 K": 9.2, "600 K": 14, "900 K": 22}}, "undoped_carriers_of_each_sign_per_cm3": {"300 K": 1.5e+20, "600 K": 2.4e+20, "900 K": 3.7e+20}, "fermi_level_above_the_conduction_band_bottom_eV": {"300 K": [0.06, 0.06, 0.08, 0.23], "600 K": [0.06, 0.06, 0.08, 0.22], "900 K": [0.06, 0.06, 0.08, 0.2]}, "conductivity_mass_in_electron_masses": {"300 K": [0.41, 0.41, 0.42, 0.46], "600 K": [0.44, 0.44, 0.45, 0.5], "900 K": [0.49, 0.49, 0.5, 0.56]}, "seebeck_mass_in_electron_masses": {"300 K": [1.3, 1.3, 1.4, 1.6], "600 K": [1.5, 1.5, 1.5, 1.5], "900 K": [1.4, 1.4, 1.4, 1.3]}, "highest_power_factor_over_relaxation_time_1e10_W_per_m_K2_s": {"300 K": 15, "600 K": 36, "900 K": 43}, "doping_at_that_power_factor_per_cm3": {"300 K": 7e+20, "600 K": 8e+20, "900 K": 9e+20}, "seebeck_coefficient_at_that_power_factor_microvolt_per_K": {"300 K": -57, "600 K": -84, "900 K": -88}, "overlap_of_these_bands_eV": 0.16}, "ground_state": {"method": "r²SCAN", "program": "dft", "energy_above_hull_meV_per_atom": 0, "magnetic_order": "none"}, "notes_on_the_results": {"notes": ["The undoped crystal's own electrons and holes change the coefficient by 10 μV/K or more up to 10²⁰ per cm³ at 300 K, up to 10²⁰ at 600 K and up to 10²¹ at 900 K, and the second set's often at heavier doping and lower temperature too. Those values hang on the overlap, and on giving electrons and holes the same relaxation time. r²SCAN can close a real gap. HSE06 gives these bands no gap.", "The bands have an overlap of 0.16 eV, against an overlap of 0.14 eV without spin–orbit coupling. A narrow gap or an overlap can change much with the method, and these results with it.", "Within 0.3 eV of their bottom, the conduction bands have minima at a point near k = (0.77, 0.27, 0) (2 valleys), at a point near k = (0.1, 1, 0.43) (4 valleys, 0.12 eV higher) and at Γ (one valley, 0.16 eV higher). Here k is in the reciprocal axes of the conventional cell. Valleys with a barrier of under 15 meV between them count as one.", "If the real crystal has a gap, even HSE06 may leave it too narrow or closed, since the structure was relaxed without one, which can move the bonds that set it.", "The undoped values hang on the overlap, and the coefficient above all on the assumption that electrons and holes have the same relaxation time.", "The highest power factor is sought among the dopings of 10¹⁷ to 10²¹ per cm³ that give the coefficient the carriers' own sign, and leave the Fermi level within 0.5 eV of the overlap. At 300, 600 and 900 K its coefficient is under 100 μV/K in size, so the carriers' own conduction of heat would leave a poor thermoelectric.", "The remaining notes are on the crystal's structure and ground state.", "The ground state's bands, in r²SCAN, touch or overlap only slightly, and that functional can close a real gap."]}, "run_times": {"this_property": ["r²SCAN+SOC single point with band energies, 6 runs (16 atoms, 96 k-points): from 8.4 min (bands at 21 k-points) to 30 min (bands at 128 k-points) on 16 vCPUs, summing to 2.2 h.", "BoltzTraP2, band interpolation and Boltzmann transport (16 atoms, 36 bands, 619 irreducible k-points): 13 s on 4 vCPUs (Intel Xeon).", "BoltzTraP2, band interpolation and search for valleys (16 atoms, 36 bands, 619 irreducible k-points): 9 s on 4 vCPUs (Intel Xeon).", "Together these used 35 vCPU-hours."]}}